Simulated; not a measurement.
{"formula": "RbNa2PSe4", "space_group": "P-42_1c", "property": "spin–orbit splittings at the band edges", "method": {"name": "r²SCAN with spin–orbit coupling", "program": "dft", "known_error": "In our tests on 11 semiconductors with no atom heavier than tellurium, r²SCAN's split-off energies were typically 5% under the measured ones (in Carrier and Wei, arXiv:cond-mat/0403409), while its gaps are usually too narrow, and its spin splittings have had only one test against measurement (Sakano et al., arXiv:1205.3005)."}, "notes": ["The bands, and so the gap, were made self-consistent with spin–orbit coupling, with no atom moved.", "Coordinates of k are in the reciprocal axes of the conventional cell.", "The remaining notes are on the crystal's structure and ground state.", "The gap in r²SCAN+rVV10 is typically 20 to 30% too narrow, by our tests."], "structure": {"cell": {"a": 7.196, "c": 8.264}, "sites": [["Rb", "2a", 0, 0, 0], ["Na", "4d", 0, 0.5, 0.1121], ["P", "2b", 0, 0, 0.5], ["Se", "8e", 0.1518, 0.208, 0.3527]], "relaxed_in": "r²SCAN+rVV10", "starting_structure": "a calculated one, made by putting other elements into a structure from the Materials Project or the Crystallography Open Database and relaxing it with the learned potential PET-OMat"}, "values": {"r²SCAN_gap_without_the_coupling_eV": 1.81, "r²SCAN_gap_with_the_coupling_eV": 1.78, "valence_top_at": "near k = (0.02, 0.02, 0)", "conduction_bottom_at": "Γ", "valence_split_off_energy_eV": 0.19, "valence_spin_splitting_meV": 6, "valence_spin_splitting_coefficient_α_eV_Å": 0.12, "conduction_spin_splitting_meV": 0, "conduction_spin_splitting_coefficient_α_eV_Å": "under 0.05"}, "ground_state": {"method": "r²SCAN+rVV10", "program": "dft", "energy_above_hull_meV_per_atom": 0, "magnetic_order": "none"}, "notes_on_the_results": {"notes": ["Without the coupling, the valence edge at Γ has three levels within 112 meV. With it, the second pair of levels there lies 97 meV lower than the first, and the third 257 meV lower. That fits one threefold level which the crystal field has split, with a split-off energy of 191 meV, though the levels' orbitals weren't examined.", "Without the coupling, the conduction edge isn't a threefold level that lies clear of the other bands, so it gets no split-off energy.", "Spins at the valence edge: the band's two branches lie 6.2 meV apart. The edge lies 0.026 Å⁻¹ from Γ, where time reversal makes them meet, and 1.6 meV higher than the band there. Near Γ they part by 2αk, with a linear coefficient α of 0.12 eV Å across [0 0 1] and next to nothing along it. The spins turn the opposite way to k as k goes round the point, in Dresselhaus's pattern. Their component along any one axis makes up at most 50% of their squared length, with each direction of k weighted by its splitting squared. Rashba's pattern makes up 0% of the spins' squared length, with the same weights.", "Spins at the conduction edge: the band's two branches lie within 1 meV of each other. Near Γ they have no splitting that is linear in k, or one with a coefficient under 0.05 eV Å. The fit gives about 0.027, which is too small to be resolved here."]}, "run_times": {"this_property": ["r²SCAN single point, 2 runs (16 atoms): 20 s (36 k-points) and 24 s (96 k-points) on 4 vCPUs (Intel Xeon).", "r²SCAN single point with band energies, 2 runs (16 atoms, 36 k-points): 19 s (bands at 3 k-points) and 27 s (bands at 24 k-points) on 4 vCPUs (Intel Xeon).", "r²SCAN+SOC single point with band energies (16 atoms, 36 k-points, with a search for the band edges over many further k-points): 2.0 min on 16 vCPUs (Intel Xeon).", "Together these used 38 vCPU-minutes."]}}